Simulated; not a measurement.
{"formula": "C30H20Cu4N2O16", "space_group": "P-1", "property": "relaxed structure and formation energy", "method": {"name": "r²SCAN+rVV10", "program": "dft", "known_error": "On molecular and organic crystals with hydrogen in our tests, none with a Hubbard U, it put 14 formation energies 0.1 eV per atom below their measured enthalpies, and made volumes 5% too small, on average. Its competing phases and elements may have used any of our builds. Put on one zero, their energies agreed within 0.13 meV per atom in nine of ten, but about one magnetic run in fifty ended in another state."}, "notes": ["The hull is built from a list of measured and predicted phases of these elements, in the same method. Most of those were relaxed by a learned potential and then loosely by DFT, which in a few left the potential's cell as it was.", "In our tests the cohesive energies of 22 transition metals missed by 0.4 eV per atom on average, and a compound carries its elements' errors in proportion.", "The formation energy leaves out zero-point energy, which matters with so much hydrogen.", "An organic compound can lie far above the hull and still keep, since its bonds change only over high barriers.", "The groups are judged by their atoms' distances, and leave out bonds to metals.", "A label such as H1 counts that element's sites, in the structure's order.", "The formation energy is relative to N₂ molecules, H₂ molecules, fcc Cu, graphite and O₂ molecules.", "Our list of phases has no other structure of this formula, so none was compared.", "r²SCAN binds monovalent Cu in oxides too weakly against divalent Cu and the metal, by about 0.1 eV for each Cu atom in our test against measurement. So it makes Cu₂O unstable against CuO and Cu, though the real one is stable.", "Its gap is called direct or indirect in the zone of the magnetic cell, which is twice as large as the crystal's primitive cell and folds its bands.", "Without a U, the gap in r²SCAN+rVV10 of a compound with moments on an open d shell can be several times too narrow.", "r²SCAN+rVV10 can choose the wrong magnetic order, or give one to a crystal that really has none."], "structure": {"cell": {"a": 8.124, "b": 9.942, "c": 10.772, "alpha": 63.18, "beta": 72.64, "gamma": 76.49}, "sites": [["N", "2i", 0.1788, 0.3154, 0.2667], ["H", "2i", 0.0088, 0.1561, 0.398], ["H", "2i", 0.0632, 0.1178, 0.8893], ["H", "2i", 0.1213, 0.1402, 0.7108], ["H", "2i", 0.127, 0.7219, 0.4357], ["H", "2i", 0.2175, 0.624, 0.3004], ["H", "2i", 0.2417, 0.6418, 0.967], ["H", "2i", 0.2691, 0.0389, 0.5735], ["H", "2i", 0.3343, 0.4862, 0.1469], ["H", "2i", 0.381, 0.9006, 0.9397], ["H", "2i", 0.4583, 0.6013, 0.5677], ["Cu", "2i", 0.32, 0.1941, 0.156], ["Cu", "2i", 0.4967, 0.8651, 0.1421], ["C", "2i", 0.0248, 0.67, 0.5265], ["C", "2i", 0.0354, 0.4623, 0.4506], ["C", "2i", 0.0504, 0.2602, 0.3809], ["C", "2i", 0.0741, 0.0609, 0.8205], ["C", "2i", 0.1046, 0.9789, 0.162], ["C", "2i", 0.1662, 0.5202, 0.3293], ["C", "2i", 0.2327, 0.4445, 0.2413], ["C", "2i", 0.2528, 0.8494, 0.7805], ["C", "2i", 0.2807, 0.6927, 0.852], ["C", "2i", 0.2923, 0.9174, 0.6325], ["C", "2i", 0.3538, 0.6027, 0.7764], ["C", "2i", 0.3673, 0.8269, 0.5569], ["C", "2i", 0.3832, 0.4342, 0.8589], ["C", "2i", 0.4002, 0.67, 0.6276], ["C", "2i", 0.4037, 0.9025, 0.3975], ["O", "2i", 0.1244, 0.1161, 0.1127], ["O", "2i", 0.1947, 0.9283, 0.8647], ["O", "2i", 0.2171, 0.866, 0.1983], ["O", "2i", 0.316, 0.0292, 0.3457], ["O", "2i", 0.3481, 0.3886, 0.9929], ["O", "2i", 0.4427, 0.3537, 0.7891], ["O", "2i", 0.5147, 0.8338, 0.329], ["O", "2i", 0.4953, 0.9118, 0.944]], "relaxed_in": "r²SCAN+rVV10", "before_relaxation": {"source": "a measured one from the Crystallography Open Database", "space_group": "P-1", "cell": {"a": 8.318, "b": 10.011, "c": 10.856, "alpha": 62.66, "beta": 72.17, "gamma": 75.53}, "sites": [["N", "2i", 0.1765, 0.3144, 0.2689], ["H", "2i", 0.0002, 0.1848, 0.3906], ["H", "2i", 0.0585, 0.1158, 0.8747], ["H", "2i", 0.1139, 0.1241, 0.72], ["H", "2i", 0.1175, 0.7005, 0.4553], ["H", "2i", 0.2172, 0.597, 0.3148], ["H", "2i", 0.2437, 0.6499, 0.9504], ["H", "2i", 0.2746, 0.0204, 0.5856], ["H", "2i", 0.3217, 0.4749, 0.1697], ["H", "2i", 0.4045, 0.9003, 0.9366], ["H", "2i", 0.441, 0.6105, 0.5769], ["Cu", "2i", 0.3143, 0.1926, 0.1568], ["Cu", "2i", 0.4876, 0.8642, 0.142], ["C", "2i", 0.0268, 0.6628, 0.531], ["C", "2i", 0.0369, 0.4629, 0.4479], ["C", "2i", 0.0458, 0.2679, 0.3764], ["C", "2i", 0.0717, 0.0593, 0.8189], ["C", "2i", 0.1014, 0.9798, 0.1643], ["C", "2i", 0.1702, 0.5127, 0.3336], ["C", "2i", 0.2333, 0.4376, 0.2479], ["C", "2i", 0.2538, 0.8489, 0.7779], ["C", "2i", 0.2767, 0.6931, 0.8517], ["C", "2i", 0.2936, 0.9155, 0.6338], ["C", "2i", 0.3489, 0.5999, 0.7794], ["C", "2i", 0.3638, 0.8249, 0.5579], ["C", "2i", 0.3825, 0.4312, 0.8593], ["C", "2i", 0.3929, 0.6696, 0.628], ["C", "2i", 0.4003, 0.8983, 0.3969], ["O", "2i", 0.1209, 0.1148, 0.1209], ["O", "2i", 0.1938, 0.9289, 0.8628], ["O", "2i", 0.2159, 0.8672, 0.1935], ["O", "2i", 0.3236, 0.03, 0.3459], ["O", "2i", 0.3319, 0.3861, 0.9934], ["O", "2i", 0.4473, 0.3542, 0.7938], ["O", "2i", 0.4981, 0.8267, 0.3305], ["O", "2i", 0.4991, 0.9132, 0.9417]]}}, "values": {"formation_energy_eV_per_atom": -0.411, "energy_above_hull_meV_per_atom": 224, "cohesive_energy_eV_per_atom": 5.27, "band_gap_eV": 1.45, "gap_is_direct": true, "least_direct_gap_eV": 1.45, "density_g_per_cm3": 2.07, "volume_Å3_per_atom": 10.22, "magnetic_order": "antiferromagnetic", "kind_of_order_is_decided_in_this_method": true, "net_moment_μB_per_formula_unit": 0.0, "covalent_groups_of_non_metals_per_formula_unit": {"C10H8N2": 1, "C10H5O7": 2, "OH": 2}, "dimensions_of_bonding": 3, "is_polar": false, "nearest_neighbours_Å": {"H–O": 0.98, "H–C": 1.08, "C–O": 1.25, "N–C": 1.34, "C–C": 1.38, "Cu–O": 1.94}, "neighbours": {"N": "2 C at 1.34 Å (118° apart) and 1 Cu at 2.01 Å", "H1, H2, H3, H4, H5, H6, H7, H8 and H10": "1 C at 1.08 to 1.09 Å", "H9": "1 O at 0.98 Å, facing 1 O at 1.83 Å (O–H···O 159°)", "Cu1": "4 O (1 at 1.94, 2 at 1.96 and 1 at 2.16 Å) and 1 N at 2.01 Å [CuO₄N square pyramid]", "Cu2": "5 O at 1.94 to 2.17 Å [CuO₅ square pyramid]", "C1, C6, C9, C10 and C14": "1 H at 1.08 Å and 2 C at 1.38 to 1.40 Å (C–C–C 119 to 121°)", "C2, C11 and C12": "3 C at 1.39 to 1.50 Å", "C3 and C7": "1 H at 1.08 Å, 1 N at 1.34 Å and 1 C at 1.38 Å (N–C–C 123°)", "C4": "2 H at 1.09 Å (107° apart), 1 O at 1.43 Å and 1 C at 1.53 Å (O–C–C 112°)", "C5, C13 and C15": "2 O at 1.25 to 1.26 Å (127° apart) and 1 C at 1.50 to 1.53 Å", "C8": "1 O at 1.37 Å and 2 C at 1.39 Å", "O1, O3, O4, O5, O6 and O7": "1 C at 1.25 to 1.26 Å and 1 Cu at 1.94 to 2.17 Å (C–O–Cu 120 to 136°)", "O2": "2 C at 1.37 and 1.43 Å (118° apart)", "O8": "1 H at 0.98 Å and 3 Cu (1 at 1.96, 1 at 1.97 and 1 at 1.99 Å)"}, "shortest_distances_of_other_pairs_Å": {"Cu–Cu": 3.02}, "lowest_mixture_of_other_formulas": [{"formula": "C", "share_of_atoms": 0.354}, {"formula": "NH4HCO3", "space_group": "Pccn", "share_of_atoms": 0.278, "formation_energy_eV_per_atom": -0.965, "structure_is_from": "the Materials Project"}, {"formula": "H2O", "space_group": "R-3", "share_of_atoms": 0.208, "formation_energy_eV_per_atom": -1.067, "structure_is_from": "the Materials Project"}, {"formula": "CO2", "space_group": "Pa-3", "share_of_atoms": 0.104, "formation_energy_eV_per_atom": -1.384, "structure_is_from": "the Materials Project"}, {"formula": "Cu", "share_of_atoms": 0.056}], "energy_above_that_mixture_meV_per_atom": 224}, "measured": ["Measured at 291 K: a = 8.318 Å, b = 10.011 Å, c = 10.856 Å, α = 62.66°, β = 72.17° and γ = 75.53° (Li et al., CrystEngComm, 2010; COD 7238238). The relaxed volume is 2.9% smaller. In the measured cell, the relaxed fractional coordinates put every atom but H within 0.17 Å of its measured place, and every H within 0.26 Å. A measured place of H is often rough, above all where it was found with X-rays, which hardly see H and put it too near the atom that it is bonded to."], "notes_on_the_results": {"notes": ["DFT reaches this structure both by itself and after a learned potential has taken the relaxation's first steps. No distortion of lower symmetry was looked for, except any that an order of spins or orbitals brings, so the crystal may be unstable against one.", "Through its 1 N and 4 O, Cu1 shares corners with 2 Cu (Cu–O–Cu 113 to 118°). Through its 5 O, Cu2 shares an edge with 1 Cu, and corners with 2 Cu (Cu–O–Cu 113 to 118°). That count leaves out C."]}, "run_times": {"relaxation_and_ground_state": ["The learned potential PET-MAD, first guess at the structure, which DFT may not use (72 atoms): 47 s on 4 vCPUs (AMD EPYC).", "r²SCAN+rVV10 single point, 46 runs: from 8 s (72 atoms, 12 k-points, light settings) to 2.2 min (144 atoms, 32 k-points, spin-polarised) on 16 vCPUs, summing to 22 min.", "r²SCAN+rVV10 relaxation, 5 runs (spin-polarised): from 36 s (72 atoms, 12 k-points, 11 steps) to 2.5 min (144 atoms, 12 k-points, 8 steps) on 16 vCPUs (AMD EPYC), summing to 6.5 min.", "r²SCAN+rVV10 single point with band energies, 2 runs (144 atoms, 32 k-points, spin-polarised): 2.5 min (bands at 22 k-points) and 3.9 min (bands at 53 k-points) on 16 vCPUs (AMD EPYC).", "Together these used 9.4 vCPU-hours."]}}